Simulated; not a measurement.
{"formula": "AgScCr2O8", "space_group": "I-4m2", "property": "phonon spectrum", "method": {"name": "harmonic phonons by finite displacements in r²SCAN", "program": "The DFT code for the forces and phonopy 4.13 for the dynamical matrices, with our own scripts for the force constants, their interpolation and the sums", "known_error": "In our tests of r²SCAN on insulators without moments, the highest optical frequency at Γ, without any longitudinal shift, was typically 1.3% from the measured one (91 crystals) and the entropy at 298 K 1.2% (62), with nine in ten within about 6 and 4%, but one soft polar mode was 30% too low. Those tests had phonopy's usual interpolation, and not this one, which hasn't been tested against measurement. It's least sure for the softest sound waves, which it can make too stiff or too soft, and so for the displacements, above all in layers, chains or molecules."}, "notes": ["The force constants are from frozen waves at 4 distinct wavevectors, on a superlattice that is at least 11 Å across.", "The LO–TO splitting is from Born charges and ε∞ found by perturbation theory with r²SCAN.", "The optical frequencies at Γ are without the shift of the longitudinal modes.", "The sums over the modes are given whether or not the crystal survives to each temperature, and leave out anharmonicity and thermal expansion.", "An instability between the calculated wavevectors could be missed, as could a weak one to a uniform strain.", "The Debye temperature is that of a Debye spectrum with the same mean frequency, and can lie far from the usual one, which rests on the sound waves.", "Wavevectors q are in the reciprocal axes of the conventional cell."], "structure": {"cell": {"a": 6.974, "c": 6.085}, "sites": [["Ag", "2a", 0, 0, 0], ["Sc", "2c", 0, 0.5, 0.25], ["Cr", "2b", 0, 0, 0.5], ["Cr", "2d", 0, 0.5, 0.75], ["O", "8i", 0.1965, 0, 0.6505], ["O", "8i", 0.3209, 0, 0.0729]], "relaxed_in": "r²SCAN", "starting_structure": "a calculated one from the Alexandria database"}, "values": {"has_imaginary_modes": false, "highest_frequency_cm-1": 988, "optical_frequencies_at_gamma_cm-1": [56, 94, 94, 110, 116, 116, 153, 178, 178, 178, 200, 215, 215, 219, 219, 303, 346, 346, 360, 365, 373, 400, 400, 434, 471, 842, 848, 848, 873, 894, 904, 904, 911], "highest_longitudinal_frequency_at_gamma_cm-1": 967, "frequencies_at_zone_boundary_cm-1": {"q = (0, 0, 1)": [45, 45, 82, 90, 90, 119, 144, 152, 152, 164, 169, 186, 186, 195, 210, 210, 222, 222, 314, 341, 341, 346, 371, 371, 389, 389, 429, 481, 846, 846, 863, 895, 907, 907, 929, 933], "q = (1/2, 0, 1/2)": [51, 81, 87, 87, 100, 109, 121, 121, 150, 173, 178, 190, 201, 206, 218, 228, 243, 246, 312, 345, 349, 357, 368, 378, 384, 393, 416, 482, 846, 859, 862, 866, 885, 893, 899, 987], "q = (1/2, 1/2, 0)": [72, 74, 97, 116, 121, 123, 126, 142, 144, 148, 151, 160, 187, 190, 210, 214, 225, 244, 317, 320, 333, 356, 376, 378, 396, 397, 433, 476, 850, 857, 870, 871, 891, 910, 919, 959]}, "dispersion_cm-1": {"(ζ, 0, 0)": {"ζ = 0": [0, 0, 0, 56, 94, 95, 110, 116, 116, 153, 178, 178, 194, 200, 215, 219, 219, 275, 303, 346, 347, 360, 365, 373, 400, 401, 434, 471, 842, 848, 873, 894, 904, 904, 911, 933], "ζ = 1/2*": [38, 63, 84, 99, 110, 117, 122, 137, 141, 159, 164, 165, 183, 201, 214, 218, 224, 240, 312, 328, 344, 358, 366, 378, 396, 396, 431, 478, 850, 853, 868, 880, 898, 906, 922, 945], "ζ = 1": [45, 45, 82, 90, 90, 119, 144, 152, 152, 164, 169, 186, 186, 195, 210, 210, 222, 222, 314, 341, 341, 346, 371, 371, 389, 389, 429, 481, 846, 846, 863, 895, 907, 907, 929, 933]}, "(ζ, ζ, 0)": {"ζ = 0": [0, 0, 0, 56, 94, 95, 110, 116, 116, 153, 178, 178, 194, 200, 215, 219, 219, 275, 303, 346, 347, 360, 365, 373, 400, 401, 434, 471, 842, 848, 873, 894, 904, 904, 911, 933], "ζ = 1/4*": [44, 66, 73, 83, 100, 108, 115, 128, 132, 159, 166, 172, 186, 192, 207, 214, 231, 264, 310, 330, 335, 365, 373, 379, 394, 397, 434, 474, 847, 849, 872, 885, 895, 911, 912, 947], "ζ = 1/2": [72, 74, 97, 116, 121, 123, 126, 142, 144, 148, 151, 160, 187, 190, 210, 214, 225, 244, 317, 320, 333, 356, 376, 378, 396, 397, 433, 476, 850, 857, 870, 871, 891, 910, 919, 959]}, "(0, 0, ζ)": {"ζ = 0": [0, 0, 0, 56, 94, 94, 110, 116, 116, 178, 178, 178, 200, 215, 215, 219, 219, 303, 315, 346, 346, 360, 365, 373, 400, 400, 434, 475, 848, 848, 851, 873, 904, 904, 911, 967], "ζ = 1/2*": [54, 54, 68, 68, 92, 108, 114, 114, 128, 186, 188, 195, 195, 213, 213, 246, 246, 272, 308, 351, 351, 359, 363, 372, 378, 378, 418, 485, 852, 860, 860, 868, 893, 893, 896, 979], "ζ = 1": [45, 45, 82, 90, 90, 119, 144, 152, 152, 164, 169, 186, 186, 195, 210, 210, 222, 222, 314, 341, 341, 346, 371, 371, 389, 389, 429, 481, 846, 846, 863, 895, 907, 907, 929, 933]}}, "density_of_states": {"bin_width_cm-1": 50, "percent_of_modes": [1, 11, 12, 13, 12, 1, 8, 14, 3, 3, 0, 0, 0, 0, 0, 0, 2, 14, 4, 2]}, "mean_frequency_cm-1": 379, "mean_frequency_by_element_cm-1": {"Ag": 109, "Sc": 203, "Cr": 435, "O": 421}, "debye_temperature_of_the_mean_frequency_K": 727, "widest_gap_cm-1": 357, "branch_groups": [{"branches": 26, "range_cm-1": [0, 401], "kinetic_energy_percent": {"O": 63, "Cr": 14, "Ag": 12, "Sc": 11}}, {"branches": 1, "range_cm-1": [411, 434], "kinetic_energy_percent": {"O": 95}}, {"branches": 1, "range_cm-1": [471, 485], "kinetic_energy_percent": {"O": 73, "Cr": 25}}, {"branches": 8, "range_cm-1": [842, 988], "kinetic_energy_percent": {"O": 75, "Cr": 24}}], "zero_point_energy_meV_per_atom": 70.5, "vibrational_free_energy_meV_per_atom": {"50 K": 70, "100 K": 68, "200 K": 57, "298 K": 38, "600 K": -55, "1000 K": -232}, "vibrational_entropy_J_per_K_mol_atoms": {"50 K": 1.9, "100 K": 6.4, "200 K": 15.0, "298 K": 21.8, "600 K": 36.4, "1000 K": 48.3}, "isochoric_heat_capacity_J_per_K_mol_atoms": {"50 K": 4.0, "100 K": 9.4, "200 K": 15.4, "298 K": 18.6, "600 K": 22.6, "1000 K": 24.0}, "isochoric_specific_heat_at_298_K_J_per_g_K": 0.579, "mean_on_site_force_constant_N_per_m": {"Ag": 93, "Sc": 128, "Cr": 916, "O": 247}, "rms_displacement_along_one_axis_at_298_K_Å": {"Ag": 0.099, "Sc": 0.086, "Cr": 0.083, "O": 0.119}, "rms_displacement_along_one_axis_at_0_K_Å": {"Ag": 0.042, "Sc": 0.047, "Cr": 0.04, "O": 0.066}, "rms_displacement_by_axis_at_298_K_Å": {"Ag": {"c": 0.095, "perpendicular to c": 0.101}, "Sc": {"c": 0.082, "perpendicular to c": 0.089}, "Cr": {"c": 0.075, "perpendicular to c": 0.087}, "O": {"c": 0.11, "perpendicular to c": 0.124}}}, "ground_state": {"method": "r²SCAN", "program": "dft", "energy_above_hull_meV_per_atom": 35, "magnetic_order": "none"}, "notes_on_the_results": {"notes": ["For the interpolation, each force constant, apart from the dipoles' part, which is summed by Ewald's method, is shared among its pair's periodic images, with weights that fall as the seventh power of their distance, and the shares are then adjusted to meet Born and Huang's conditions of rotational invariance and zero stress. That leaves the modes at the superlattice's own wavevectors as they were calculated.", "The zone's boundary is listed only where a wave doubles the cell. The softest mode there has 53% of its kinetic energy on Ag, 21% on O and 19% on Cr, and moves the atoms mostly perpendicular to c. Ag moves furthest.", "The dispersion's lines are in the reciprocal axes of the conventional cell, and run from Γ up to the wave that doubles the primitive cell. A point with * is interpolated, which is least sure for the lowest branches, and can make a real mode imaginary, or an imaginary one real. At ζ = 0 the longitudinal modes have their shift for that direction.", "The remaining notes are on the crystal's structure and ground state.", "At its size, the gap in r²SCAN is typically 20 to 40% too narrow, by our tests, and can be under half the real one."]}, "run_times": {"this_property": ["r²SCAN single point (12 atoms, 360 k-points): 21 s on 4 vCPUs (AMD EPYC).", "r²SCAN single point, 54 runs: from 15 s (12 atoms, 360 k-points) to 46 s (24 atoms, 180 k-points) on 16 vCPUs (AMD EPYC), summing to 27 min.", "r²SCAN DFPT permittivity and Born charges with their ground state (12 atoms, 192 k-points, further k-points of its own for the field's response): 18 s on 16 vCPUs (AMD EPYC).", "phonopy, phonon spectrum and thermal properties from given force constants (12 atoms): 3 s on 4 vCPUs (AMD EPYC).", "phonopy, phonon spectrum and thermal properties from given force constants (12 atoms): 13 s on 1 vCPU (Intel Xeon).", "phonopy, phonon density of states from given force constants (12 atoms): 4 s on 1 vCPU (Intel Xeon).", "phonopy, phonon dispersion from given force constants (12 atoms): 1 s on 1 vCPU (Intel Xeon).", "Together these used 7.2 vCPU-hours."]}}